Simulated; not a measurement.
{"formula": "Zr3Pd4Bi4", "space_group": "I-42m", "property": "large polarons", "method": {"name": "r²SCAN, by Fröhlich's model and Feynman's solution of it, from the band masses, the Born charges and the vibrations at Γ", "program": "dft", "known_error": "In our tests on six simple semiconductors and halides, the electrons' coupling lay within 20% of the value that follows from measurements in five (listed by Devreese, arXiv:cond-mat/0004497) and was half of it in CuCl (whose measured phonon we took from memory), and holes, edges of d or f bands and compounds of Pb, Bi or Po weren't tested."}, "notes": ["Spin–orbit coupling is left out. Where an edge is made of the levels of Bi, other than s levels, it can change that carrier's mass severalfold, and the other values change with the mass.", "Masses are in electron masses, at the polar phonons' energy from each band edge, and α is the Fröhlich coupling. The model leaves out short-range forces, which can trap a carrier whatever its α.", "Here k is in the reciprocal vectors of the cell that is given.", "The remaining notes are on the crystal's structure and ground state.", "Without spin–orbit coupling, the gap in r²SCAN of a compound of Pb, Bi or Po can be far wider than the real one, as it is in PbTe and Bi₂Te₃."], "caution": "Some of these results are doubtful; see the notes after them.", "structure": {"cell": {"a": 6.483, "c": 12.716}, "sites": [["Zr", "2a", 0, 0, 0], ["Zr", "4d", 0, 0.5, 0.25], ["Pd", "8i", 0.234, 0.234, 0.1298], ["Bi", "4c", 0, 0.5, 0], ["Bi", "4e", 0, 0, 0.2675]], "relaxed_in": "r²SCAN", "starting_structure": "a calculated one from the Open Quantum Materials Database"}, "values": {"electron_frohlich_coupling": 0.084, "electron_polaron_binding_meV": 2.0, "electron_polaron_mass_m_e": 0.28, "hole_frohlich_coupling": 0.131, "hole_polaron_binding_meV": 3.1, "hole_polaron_mass_m_e": 0.61, "mean_longitudinal_polar_phonon_meV": 24}, "ground_state": {"method": "r²SCAN", "program": "dft", "energy_above_hull_meV_per_atom": 0, "magnetic_order": "none"}, "notes_on_the_results": {"notes": ["ε∞ is 20.70 and ε₀ is 23.8, and 1/ε∞ − 1/ε₀, as a mean over directions, is 0.00635. The longitudinal polar modes that screen most lie at about 24 meV.", "Electrons, at the zone-boundary point k = (0, 0, 1): the conductivity mass is 0.28, and α uses ⟨√m⟩² = 0.31. Summed over the polar modes, α is 0.08, and with a mean phonon of 24 meV the length √(ħ/2mω) is 22.8 Å. The polaron is bound by 2.0 meV, and its mass is 0.28. With the band's anisotropy, the coupling is taken to add to the polaron's mass as α = 0.10 would in a round band. By direction and band, the masses run from about 0.20 to 0.89 or more, so one mass stands for them only roughly.", "Holes, at the zone-boundary point k = (0.5, 0.5, 0): the conductivity mass is 0.60, and α uses ⟨√m⟩² = 0.74. Summed over the polar modes, α is 0.13, and with a mean phonon of 24 meV the length √(ħ/2mω) is 14.7 Å. The polaron is bound by 3.1 meV, and its mass is 0.61. With the band's anisotropy, the coupling is taken to add to the polaron's mass as α = 0.17 would in a round band. By direction and band, the masses run from about 0.35 to 4.5 or more, so one mass stands for them only roughly. Another valley at Γ, 0.09 eV further from the gap, is left out.", "With so narrow a calculated gap, ε∞ and a light band's mass can be far off, and the polarons' values with them."]}, "run_times": {"this_property": ["r²SCAN DFPT Γ-point phonons, permittivity and Born charges with their ground state (11 atoms, 5×5×5 k-mesh, further k-points of its own for the field's response): 1.9 min on 16 vCPUs (AMD EPYC).", "r²SCAN single point with band energies, 4 runs (11 atoms, 5×5×5 k-mesh): from 17 s (bands at 13 k-points) to 35 s (bands at 49 k-points) on 4 vCPUs (AMD EPYC), summing to 1.7 min.", "Together these used 37 vCPU-minutes."]}}